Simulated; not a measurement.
{"formula": "Cr3AsN", "space_group": "I4/mcm", "property": "optical response and colour of a metal", "method": {"name": "r²SCAN", "program": "dft", "known_error": "In our tests on 21 metals, its reflectance near 633 nm missed the measured one by 4 percentage points in the median, but by 19 to 28 in copper, TiN and AuAl₂, and in an earlier test by 38 in VN."}, "notes": ["The spectrum is that of independent particles, without local fields or spin–orbit coupling. The free electrons' damping isn't calculated, but taken as 0.1 eV. The transitions between bands are smeared by 0.1 eV, and their lifetimes, which would smooth peaks and dips, are left out.", "A reflectance is a flat surface's at normal incidence, and the colour is that of its mirror reflection in daylight. They and ε are means over polarisations. The film is free-standing and has that mean ε, and the sunlight is AM1.5G. The sphere is far smaller than the wavelength, and a value for a range is a mean over photon energy.", "These are the figures of the magnetic order that is given, and can change much with that order. The plasma energy and colour can be far off if the moments are false.", "The lowest plasmon is taken as the first energy at which ε₁ rises through zero with an ε₂ under 2, or under 5 if that zero is sharp. The strongest peak of energy loss can lie far higher. Over 8 eV ε₁ often grazes zero, so the plasmon can be many eV wide, and another zero could have counted. Its energy hasn't been tested against measurement.", "The remaining notes are on the crystal's structure and ground state.", "A real form can lie above another if it is made at high pressure or temperature. DFT can also misrank two forms, as r²SCAN puts rutile above anatase, and hcp Co above bcc.", "r²SCAN can give a metal moments that are too large, or that the real one lacks, and can choose the wrong order.", "r²SCAN's large moments on Cr made several metals' volumes over 5% too large in our tests.", "r²SCAN puts the magnetic metals Cr, Fe and Co too low in energy beside many of their compounds, so this crystal's energy above the hull may be too high."], "caution": "The crystal's structure or ground state is in some doubt; see the notes after the results.", "structure": {"cell": {"a": 5.357, "c": 8.293}, "sites": [["Cr", "4a", 0, 0, 0.25], ["Cr", "8h", 0.1737, 0.6737, 0], ["As", "4b", 0, 0.5, 0.25], ["N", "4c", 0, 0, 0]], "relaxed_in": "r²SCAN", "starting_structure": "a measured one from the Crystallography Open Database"}, "values": {"unscreened_plasma_energy_of_free_electrons_eV": 3.85, "least_unscreened_plasma_energy_over_polarisations_eV": 3.66, "polarisation_of_plasmon_and_onset": "along c", "lowest_plasmon_eV": 19.89, "interband_onset_eV": null, "reflectance_percent": {"450 nm": 48, "550 nm": 49, "633 nm": 50, "650 nm": 51}, "permittivity_at_633_nm": {"ε1": 3.6, "ε2": 19}, "interband_ε2": {"0.5 eV": 34, "0.75 eV": 20, "1 eV": 27, "1.25 eV": 28, "1.5 eV": 23, "2 eV": 18, "3 eV": 15, "5 eV": 9.5}, "colour_CIELAB": {"L*": 75, "a*": 0, "b*": 1, "C*": 1}, "sunlight_absorbed_by_an_opaque_piece_percent": 47, "daylight_through_a_10_nm_film_percent": 25, "width_of_hyperbolic_range_eV": 0.0, "absorption_of_a_small_sphere_in_water_um2_per_um3": {"400 to 700 nm": 13, "700 to 1350 nm": 5.4}, "mean_interband_ε2_from_800_to_2500_nm": 25}, "ground_state": {"method": "r²SCAN", "program": "dft", "energy_above_hull_meV_per_atom": 137, "magnetic_order": "ferrimagnetic", "kind_of_order_is_decided_in_this_method": false}, "notes_on_the_results": {"notes": ["The DFT code found the electrons' ground state again for the spectrum, with its own PAW datasets, at the structure that an earlier build had relaxed. The spectrum's ε₁ includes, at each photon energy, the part from the empty bands above those that are summed, and from the atoms' cores where their datasets allow that.", "The free electrons' plasma energy is 3.85 eV (3.7 across c and 4.2 along c). The plasmon is given for light polarised along c, where the crystal conducts best. That polarisation's ε₁ first rises through zero at 0.88 eV, but with an ε₂ of 22 that is too damped to count as a plasmon. The lowest zero that is sharp, or has little loss, is the plasmon at 19.89 eV.", "Up to 8 eV, the mean ε₂ of the transitions between bands has a local peak of 33 at 1.1 eV. For light polarised along c, the ε₂ of the transitions between bands is already over 1 at 0.3 eV, the lowest energy that is looked at, so no onset is given. A clear window, in which it stays under 1 just above the plasmon, is looked for only where the plasmon lies under 5 eV.", "The absorption of a small sphere of it in water has no strong, clear peak between 0.5 and 5 eV, but rises to 49 μm² per μm³ by 5 eV. The sphere's plasmon needs ε₁ near −3.5 and a small ε₂.", "From 4.95 eV to 5.33 eV, ε₁ is negative for one polarisation and positive for another, and that is the widest of several such stretches. But to count as hyperbolic it has to be larger in size than ε₂ in both, and no such range is 0.05 eV wide. Within that stretch it comes nearest at 5.23 eV, where ε is −1.2 + 8.3i across c and 1.7 + 12i along c.", "ε₁ only grazes zero at the plasmon of 19.89 eV, so a small change in ε₁ would remove that crossing. At energies just above the plasmon it stays under 0.03, and it turns negative again at 20.17 eV. Its widest positive stretch after that is from 20.46 eV to the spectrum's end, at 24.00 eV.", "The remaining notes are on the crystal's structure and ground state.", "Another structure of this formula, one built by analogy in space group Cmcm, lies 26 meV per atom below the crystal.", "The magnetic order is undecided, since the lowest states are too close to rank with confidence."]}, "run_times": {"this_property": ["r²SCAN single point with independent-particle optics (10 atoms, 9×9×9 k-mesh, 71 empty bands, k·p interpolation between the k-points, spin-polarised): 3.4 min on 16 vCPUs (Intel Xeon)."]}}